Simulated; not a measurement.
{"formula": "Ti2IrPd", "space_group": "Fm-3m", "property": "optical response and colour of a metal", "method": {"name": "r²SCAN", "program": "dft", "known_error": "In our tests on 21 metals, its reflectance near 633 nm missed the measured one by 4 percentage points in the median, but by 19 to 28 in copper, TiN and AuAl₂, and in an earlier test by 38 in VN."}, "notes": ["The spectrum is that of independent particles, without local fields or spin–orbit coupling. The free electrons' damping isn't calculated, but taken as 0.1 eV. The transitions between bands are smeared by 0.1 eV, and their lifetimes, which would smooth peaks and dips, are left out.", "A reflectance is a flat surface's at normal incidence, and the colour is that of its mirror reflection in daylight. They and ε are means over polarisations. The film is free-standing and has that mean ε, and the sunlight is AM1.5G. The sphere is far smaller than the wavelength, and a value for a range is a mean over photon energy. The dip is the lowest clear local minimum from 390 to 750 nm, and its place is only rough.", "The lowest plasmon is taken as the first energy at which ε₁ rises through zero with an ε₂ under 2, or under 5 if that zero is sharp. The strongest peak of energy loss can lie far higher. Over 8 eV ε₁ often grazes zero, so the plasmon can be many eV wide, and another zero could have counted. Its energy hasn't been tested against measurement."], "values": {"unscreened_plasma_energy_of_free_electrons_eV": 4.7, "lowest_plasmon_eV": 11.44, "interband_onset_eV": null, "reflectance_percent": {"450 nm": 42, "550 nm": 38, "633 nm": 40, "650 nm": 42}, "permittivity_at_633_nm": {"ε1": 1.4, "ε2": 10}, "dip_in_reflectance": {"wavelength_nm": 500, "reflectance_percent": 36}, "interband_ε2": {"0.5 eV": 93, "0.75 eV": 68, "1 eV": 36, "1.25 eV": 18, "1.5 eV": 14, "2 eV": 9.8, "3 eV": 13, "5 eV": 14}, "colour_CIELAB": {"L*": 68, "a*": 4, "b*": -3, "C*": 5}, "sunlight_absorbed_by_an_opaque_piece_percent": 43, "daylight_through_a_10_nm_film_percent": 39, "absorption_of_a_small_sphere_in_water_um2_per_um3": {"400 to 700 nm": 14, "700 to 1350 nm": 7.2}, "mean_interband_ε2_from_800_to_2500_nm": 43}, "structure": {"cell": {"a": 6.248}, "sites": [["Ti", "8c", 0.25, 0.25, 0.25], ["Ir", "4a", 0, 0, 0], ["Pd", "4b", 0.5, 0.5, 0.5]], "relaxed_in": "r²SCAN", "starting_structure": "a calculated one from the Alexandria database"}, "ground_state": {"method": "r²SCAN", "program": "dft", "energy_above_hull_meV_per_atom": 58, "magnetic_order": "none"}, "notes_on_the_results": {"notes": ["The mean ε₁ first rises through zero at 1.89 eV, but with an ε₂ of 10 that is too damped to count as a plasmon. The lowest zero that is sharp, or has little loss, is the plasmon at 11.44 eV.", "Up to 8 eV, the mean ε₂ of the transitions between bands has a local peak of 23 at 3.9 eV. It is already over 1 at 0.3 eV, the lowest energy that is looked at, so no onset is given. A clear window, in which it stays under 1 just above the plasmon, is looked for only where the plasmon lies under 5 eV.", "Between 0.5 and 5 eV, a small sphere of it in water absorbs with its most prominent peak at 1.83 eV, where its cross-section for each volume is 18 μm² per μm³ and ε is −1.2 + 10i. By 5 eV that cross-section has risen further, to 37. The sphere's plasmon needs ε₁ near −3.5 and a small ε₂."]}, "run_times": {"this_property": ["r²SCAN single point with independent-particle optics (4 atoms, 1,024 k-points, 71 bands, k·p interpolation between the k-points): 35 s on 4 vCPUs (Intel Xeon)."]}}